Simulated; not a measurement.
{"formula": "Sc4Ni2RhZn", "space_group": "R-3m", "property": "plasma frequency and Fermi velocity", "method": {"name": "r²SCAN", "program": "The DFT code and BoltzTraP2 26.3.1", "known_error": "In our tests on 28 metals, its plasma frequencies missed the measured ones by 13% in the median and were mostly too high, most of all in the magnets Fe and FeSn, at 1.7 and 2.6 times the measured."}, "notes": ["BoltzTraP2 interpolated the bands from 1248 irreducible k-points. The sums over the Fermi surface are at 300 K, without spin–orbit coupling. The plasma frequency is Drude's, unscreened. All electrons are taken to have one mean free path λ, which isn't calculated. Correlations that make electrons heavier are left out."], "values": {"plasma_frequency_eV": 4.72, "rms_fermi_velocity_1e5_m_per_s": 5.0, "resistivity_times_mean_free_path_1e-16_ohm_m2": 11.5, "lowest_plasma_frequency_eV": 4.69, "highest_plasma_frequency_eV": 4.79, "resistivity_times_mean_free_path_along_best_axis_1e-16_ohm_m2": 11.3, "resistivity_times_mean_free_path_along_worst_axis_1e-16_ohm_m2": 11.7}, "structure": {"cell": {"a": 4.537, "c": 22.314}, "sites": [["Sc", "6c", 0, 0, 0.1226], ["Sc", "6c", 0, 0, 0.3732], ["Ni", "6c", 0, 0, 0.2505], ["Rh", "3a", 0, 0, 0], ["Zn", "3b", 0, 0, 0.5]], "relaxed_in": "r²SCAN", "starting_structure": "a calculated one from the Alexandria database"}, "ground_state": {"method": "r²SCAN", "program": "dft", "energy_above_hull_meV_per_atom": 17, "magnetic_order": "none"}, "notes_on_the_results": {"notes": ["The plasma frequency is 4.69 eV in the ab plane and 4.79 along c, with a root mean square of 4.72. On their own k-mesh, these sums have 0.57 states per eV and atom at the Fermi level.", "The resistivity times λ is 11.7 × 10⁻¹⁶ Ω m² in the ab plane and 11.3 along c, with a harmonic mean of 11.5."]}, "run_times": {"this_property": ["r²SCAN single point with band energies (8 atoms, 392 k-points, bands at 58 k-points): 14 s on 4 vCPUs (AMD EPYC).", "r²SCAN single point with band energies, 6 runs (8 atoms, 392 k-points): from 7 s (bands at 169 k-points) to 20 s (bands at 1,248 k-points) on 16 vCPUs (AMD EPYC), summing to 80 s.", "BoltzTraP2, band interpolation and Boltzmann transport, 4 runs (8 atoms, 5 bands): from 6 s (58 irreducible k-points) to 15 s (1,248 irreducible k-points) on 4 vCPUs (AMD EPYC), summing to 34 s.", "Together these used 25 vCPU-minutes."]}}